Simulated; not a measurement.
{"title": "Co-reactant's ligand exchange, on α-cristobalite SiO₂(101) with 4.9 single silanols per nm²: first Si₂Cl₆ binds at O–H and loses Cl as HCl; and in this step NH₃ replaces the grafted group's Cl with NH₂, releasing HCl", "sort": "co-reactant's ligand exchange", "process": "Steps of this sort occur in a co-reactant's half-cycle of atomic layer deposition. These molecules and this surface are one of many combinations that were calculated for comparison, and need not be a working process.", "equation": "O–Si(SiCl₃)Cl₂* + NH₃ → O–Si(SiCl₃)Cl(NH₂)* + HCl", "notation": "A star marks what is bound to the surface. The atoms before a grafted atom count the surface's hydrogens that its ligands have taken, and it may be bonded to more. SiCl₃ is trichlorosilyl.", "surface": "α-cristobalite SiO₂(101) with 4.9 single silanols per nm², carrying the product of O–H* + Si₂Cl₆ → O–Si(SiCl₃)Cl₂* + HCl. Its Si atom is bonded to one O of the face's own", "molecules": ["Si₂Cl₆, hexachlorodisilane (HCDS)", "NH₃, ammonia", "HCl, hydrogen chloride"], "series": [{"series": "on several surfaces: first Si₂Cl₆ binds at X–H and loses Cl as HCl; and in this step NH₃ replaces the grafted group's Cl with NH₂, releasing HCl", "what_changes": "the surface", "here": "α-cristobalite SiO₂(101) with 4.9 single silanols per nm²"}, {"series": "on α-cristobalite SiO₂(101) with 4.9 single silanols per nm²: first a precursor of Si binds at O–H and loses Cl as HCl; and in this step NH₃ replaces the grafted group's Cl with NH₂, releasing HCl", "what_changes": "the rest of the precursor", "here": "Si₂Cl₆"}, {"series": "on α-cristobalite SiO₂(101) with 4.9 single silanols per nm²: first Si₂Cl₆ binds at O–H and loses Cl as HCl; and in this step NH₃ replaces the grafted group's L with NH₂, releasing HL", "what_changes": "which ligand L reacts", "here": "Cl"}, {"series": "on α-cristobalite SiO₂(101) with 4.9 single silanols per nm²: first Si₂Cl₆ binds at O–H and loses Cl as HCl; and in this step HY replaces the grafted group's Cl with Y, releasing HCl", "what_changes": "the molecule HY", "here": "NH₃"}], "method": {"slab": "The slab was cut from the bulk crystal, with two sheets of tetrahedra. Its lowest layers are held at the bulk's places, and their cut bonds are capped with H. Its top was annealed with the learned potential PET-MAD-S 1.6, and r²SCAN+rVV10 then chose among several forms. The cell has r²SCAN+rVV10's own lattice constants. For this record DFT relaxed all but the 40 held atoms of the slab's 118 (Si₃₄H₁₅O₆₄Cl₅), in a periodic cell of 12.86 by 12.86 Å at 99° (1.63 nm²) that is 25 Å high.", "dft": "Plane-wave PAW DFT in our DFT code, with a cutoff of 540 eV (around which the plane waves fade out), the Γ point alone, Gaussian smearing of 0.01 eV and a dipole correction. Each gas is one molecule in a box, at the same cutoff. Structures were converged on r²SCAN+rVV10's own forces, to 0.03 eV/Å unless a doubt says otherwise, by our optimiser, in which a learned potential only chooses the next point. Each energy is then a single point with a search for lower electronic states, magnetic ones included. The values in HSE06-D3(BJ), rev-vdW-DF2, RPBE and ωB97M-V are such single points on r²SCAN+rVV10's structures, and not those methods' own minima or saddles. RPBE has no dispersion term, so can put a state that dispersion binds, as it does a large adsorbed molecule, far too high.", "search": "Paths were searched with the potential PET-MAD (PET-MAD-S 1.6, learned from r²SCAN without spin), with D3(BJ) added. From 6 choices of reacting atoms it relaxed 194 poses with the bonds half made, tried to climb from 34 of them to saddles, and drove the bonds from 20 other starts, and found 29 paths, repeats included. The choices were of these sorts: at the grafted Si, with the molecule's hydrogen going straight to the Cl; at the grafted Si, with the molecule's proton passed on by an OH bonded to one Si. A second learned potential made 169 further searches for saddles and relaxed 200 poses of the adsorbed gas. The path that is given began as the second potential's proposal. 7 of the lowest paths were then tried in DFT. The record gives one that runs downhill from the gas if there is one, and otherwise the lowest, preferring those without side reactions. Each saddle has a negative curvature in DFT, and was followed down on both sides. A lower path, or another reaction altogether, may exist. Any barrier between the gas and the path's start wasn't searched for in DFT.", "clusters": "A value “on a cluster” is the slab's in ωB97M-V, plus the named method's less ωB97M-V's on H11Cl2NO2Si3, which is cut from each structure around the reacting atoms, with H on its 7 cut bonds. A gas is its own cluster. Those runs are our DFT code's, all-electron and scalar-relativistic, with the functionals in x2c-TZVPPall with added diffuse functions, and with no counterpoise correction. CCSD(T) is on restricted Hartree–Fock orbitals, with a frozen core and frozen natural orbitals, in x2c-TZVPPall, and MP2 adds the step to x2c-QZVPPall with diffuse functions, without extrapolating. Whatever the cluster leaves out, such as most of a molecule's binding by dispersion, stays the hybrid's. As a test of the cut, the change from r²SCAN+rVV10 to ωB97M-V in the reaction energy differs by 0.01 eV between cluster and slab, or 7% of that value.", "zero_point_terms": "They are harmonic, from the vibrations of 12 atoms at and around the reacting bonds, with all the others held. Each is for r²SCAN+rVV10's own states, and needn't suit a method whose value is between others.", "warnings": "The optimiser's points go through the program's interface for dynamics, which can warn of a trajectory's energy whenever the search jumps to an unrelated structure. A real change of electronic state at a given structure shows against its single point, and is then listed as a doubt."}, "known_errors": ["This sort of step missed our check against measurements. Against 4 measured apparent activation energies, of silanes with silica's OH and of water with Al–CH₃, with zero-point terms added, r²SCAN+rVV10 was off by 0.27 eV on average (31% of their mean size), and too low in 2. On the same structures the error was 0.26 eV (30%) in HSE06-D3(BJ), 0.28 eV (33%) in rev-vdW-DF2, 0.48 eV (56%) in RPBE. Of 5 differences over 0.3 eV between those cases, r²SCAN+rVV10 had the right sign in 3, and was off by 0.45 eV (55%) on average. One reference was measured in supercritical CO₂, and one is our slope through two measured rates. No barrier of a metal precursor, or on a nitride, was checked. As a rough test of energies, one molecule's ligand exchanges in r²SCAN+rVV10 released this share of a whole cycle's measured heat, which includes the film's condensation: 72% for Al₂O₃.", "In 97 random steps of this kind, searched with one potential, a second search with twice the tries found a path more than 0.1 eV lower, or one with no barrier, in 16, where barriers averaged 0.9 eV. Three slower ones hadn't ended, and neither search can find a mechanism that wasn't among its routes.", "On our structures, mostly of non-metals, VASP's single points repeated 133 of r²SCAN+rVV10's barriers to 0.008 eV on average (1% of their mean size), and 159 reaction energies to 0.012 eV (1%). A finer k-mesh moved such values by under 0.01 eV on average (under 1%), and by 0.17 eV at most.", "Energies are electronic ones, extrapolated to no smearing, with no zero-point, thermal or entropy terms and no spin–orbit coupling. They hold for this slab and coverage, and the slab's size wasn't varied for this case."], "doubts": ["Some of these results are doubtful; see the notes after them."], "reacting_bonds": {"site_and_mechanism": "at the grafted Si, with the molecule's proton passed on by an OH bonded to one Si", "bonds_to_form": ["Si112–N119", "H120–O98", "H102–Cl118"], "bonds_to_break": ["N119–H120", "O98–H102", "Si112–Cl118"]}, "outcome": "Two saddles were found on the path. The path's largest rise is from the adsorbed complex to the products apart.", "values": [{"quantity": "barrier, for a part of the step", "definition": "The energy of saddle 1 less that of the adsorbed complex. It's the path's largest rise from a minimum to a later saddle. The path itself starts 0.20 eV above the latter, and no barrier between those two was calculated. In CCSD(T) on a cluster and ωB97M-V, another of the path's saddles or minima gives a larger value, which is the one given.", "eV": {"r²SCAN+rVV10": 0.66, "CCSD(T) on a cluster": 0.74, "HSE06-D3(BJ)": 0.69, "rev-vdW-DF2": 0.65, "RPBE": 0.6, "ωB97M-V": 0.77}, "agreement": "The slab's 4 methods with dispersion span 0.12 eV, or 18% of r²SCAN+rVV10's value.", "zero_point_term_to_add_eV": {"r²SCAN+rVV10": -0.09}}, {"quantity": "saddle's energy from the gas, for a part of the step", "definition": "The energy of saddle 1 less that of the reactants apart. It's negative where the saddle lies below the gas's level. In CCSD(T) on a cluster and ωB97M-V, another of the path's saddles or minima gives a larger value, which is the one given.", "eV": {"r²SCAN+rVV10": -0.26, "CCSD(T) on a cluster": -0.07, "HSE06-D3(BJ)": -0.22, "rev-vdW-DF2": -0.19, "RPBE": 0.29, "ωB97M-V": -0.09}, "agreement": "The slab's 4 methods with dispersion agree on the sign, and span 0.17 eV, or 65% of r²SCAN+rVV10's value. RPBE, without dispersion, has the opposite sign to r²SCAN+rVV10.", "zero_point_term_to_add_eV": {"r²SCAN+rVV10": 0.1}}, {"quantity": "reverse barrier, for a part of the step, out of an earlier well", "definition": "The energy of saddle 1 less that of intermediate 1. It's the largest such rise on the way back from the path's end. Intermediate 1 comes before the step's own change is complete, and from the path's end back to it the largest rise is only 0.00 eV in r²SCAN+rVV10.", "eV": {"r²SCAN+rVV10": 0.56, "CCSD(T) on a cluster": 0.52, "HSE06-D3(BJ)": 0.57, "rev-vdW-DF2": 0.56, "RPBE": 0.46, "ωB97M-V": 0.53}, "agreement": "The slab's 4 methods with dispersion span 0.04 eV, or 7% of r²SCAN+rVV10's value.", "zero_point_term_to_add_eV": {"r²SCAN+rVV10": -0.08}}, {"quantity": "largest rise", "definition": "Each method's own largest rise from one state to a later one, between the reactants and the products, among the states that it calculated. In r²SCAN+rVV10 it's from the adsorbed complex to the products apart.", "eV": {"r²SCAN+rVV10": 1.07, "CCSD(T) on a cluster": 0.96, "HSE06-D3(BJ)": 1.08, "rev-vdW-DF2": 0.98, "RPBE": 0.6, "ωB97M-V": 1.03}, "agreement": "The slab's 4 methods with dispersion span 0.10 eV, or 9% of r²SCAN+rVV10's value.", "zero_point_term_to_add_eV": {"r²SCAN+rVV10": -0.22}}, {"quantity": "adsorption energy", "definition": "The energy of the adsorbed complex less that of the reactants apart. It's negative where the gas binds. In that state Si112–N119 formed already, though none of the step's bonds has parted. Only places near the reacting sites were searched.", "eV": {"r²SCAN+rVV10": -0.91, "CCSD(T) on a cluster": -0.81, "HSE06-D3(BJ)": -0.91, "rev-vdW-DF2": -0.84, "RPBE": -0.31, "ωB97M-V": -0.87}, "agreement": "The slab's 4 methods with dispersion agree on the sign, and span 0.07 eV, or 8% of r²SCAN+rVV10's value. RPBE, without dispersion, has the same sign as r²SCAN+rVV10.", "zero_point_term_to_add_eV": {"r²SCAN+rVV10": 0.18}}, {"quantity": "reaction energy", "definition": "The energy of the products apart less that of the reactants apart. It's negative where the step releases energy. The surface after was relaxed from this path's end, and may not be in its lowest form.", "eV": {"r²SCAN+rVV10": 0.15, "CCSD(T) on a cluster": 0.15, "HSE06-D3(BJ)": 0.18, "rev-vdW-DF2": 0.14, "RPBE": 0.19, "ωB97M-V": 0.16}, "agreement": "The slab's 4 methods with dispersion agree on the sign, and span 0.04 eV, or 27% of r²SCAN+rVV10's value. RPBE, without dispersion, has the same sign as r²SCAN+rVV10.", "zero_point_term_to_add_eV": {"r²SCAN+rVV10": -0.04}}, {"quantity": "reaction energy before anything leaves", "definition": "The energy of the path's end less that of the reactants apart.", "eV": {"r²SCAN+rVV10": -0.33, "CCSD(T) on a cluster": -0.16, "HSE06-D3(BJ)": -0.31, "rev-vdW-DF2": -0.31, "RPBE": 0.07, "ωB97M-V": -0.16}, "agreement": "The slab's 4 methods with dispersion agree on the sign, and span 0.17 eV, or 52% of r²SCAN+rVV10's value. RPBE, without dispersion, has the opposite sign to r²SCAN+rVV10.", "zero_point_term_to_add_eV": {"r²SCAN+rVV10": 0.0}}, {"quantity": "desorption energy of what leaves", "definition": "The energy of the products apart less that of the path's end. It includes the surface's relaxation afterwards, and no barrier to it was searched for.", "eV": {"r²SCAN+rVV10": 0.48, "CCSD(T) on a cluster": 0.31, "HSE06-D3(BJ)": 0.49, "rev-vdW-DF2": 0.44, "RPBE": 0.11, "ωB97M-V": 0.32}, "agreement": "The slab's 4 methods with dispersion agree on the sign, and span 0.17 eV, or 35% of r²SCAN+rVV10's value. RPBE, without dispersion, has the same sign as r²SCAN+rVV10.", "zero_point_term_to_add_eV": {"r²SCAN+rVV10": -0.04}}], "notes": ["Where two minima follow each other on the path, the saddle between them wasn't located. They can differ in conformation or in bonding.", "A separate search over sites and conformers found no product of this equation alone that lies more than 0.05 eV below this path's.", "No rate is given, since the barrier or the vibrations that were calculated don't support one."], "states": {"about": "All of these are r²SCAN+rVV10's, unless a key names another method. An atom's number is its place in the cell, and a bonded neighbour is any atom within about 1.3 times the sum of the covalent radii, which at a saddle can be a mere contact. Energies count from the surface before the step, with any arriving gas far away. An imaginary wavenumber is from DFT's curvature along a direction that the optimiser's model gave, so its size is a lower limit. Stiff vibrations are the harmonic ones above 1300 cm⁻¹, of the atoms around the reacting bonds alone. Bader's charges are left out where their basins were doubtful, and on a slab with covalent bonds between like atoms, where their signs can mislead. Löwdin's are on another scale, and are too positive by the electrons that their orbitals miss, as their mean shows. A slab's gap and edges are those of the whole thin slab at its k-points, surface states and underside included, so they aren't the material's own. Where a molecule has no bound empty level, its LUMO is a state of its box. The dipole is the whole cell's, and is positive where its positive end is on top.", "in_order": [{"state": "the surface before the step", "is": "a minimum", "lengths_Å": {"H102–Cl118": 2.84, "O98–H102": 0.96, "Si112–Cl118": 2.05}, "stiff_vibrations_per_cm": [3840], "bonded_neighbours_Å": {"O98": "H102 0.96, Si74 1.63", "H102": "O98 0.96", "Si112": "O105 1.61, Cl117 2.03, Cl118 2.05, Si114 2.34", "Cl118": "Si112 2.05"}, "bader_charges_e": {"O98": -1.45, "H102": 0.62, "Si112": 2.42, "Cl118": -0.77}, "loewdin_charges_e": {"O98": -0.78, "H102": 0.44, "Si112": 1.11, "Cl118": -0.23, "mean of all atoms": 0.07}, "gap_eV": {"r²SCAN+rVV10": 6.0, "HSE06-D3(BJ)": 6.79}, "band_edges_from_the_vacuum_eV": {"r²SCAN+rVV10": {"highest_filled": -7.78, "lowest_empty": -1.78}, "HSE06-D3(BJ)": {"highest_filled": -8.33, "lowest_empty": -1.54}}, "dipole_e_Å": -0.1}, {"state": "the arriving gas", "is": "a molecule of NH₃", "lengths_Å": {"N119–H120": 1.01}, "stiff_vibrations_per_cm": [1670, 1671, 3475, 3592, 3594], "bonded_neighbours_Å": {"N119": "H122 1.01, H120 1.01, H121 1.01", "H120": "N119 1.01"}, "bader_charges_e": {"N119": -1.05, "H120": 0.35}, "loewdin_charges_e": {"N119": -0.82, "H120": 0.33, "mean of all atoms": 0.04}, "homo_lumo_gap_eV": {"r²SCAN+rVV10": 6.23, "HSE06-D3(BJ)": 6.76}}, {"state": "the adsorbed complex", "is": "a minimum off the path, the lowest that was found with the gas whole, which may lie at another site", "energy_eV": -0.91, "lengths_Å": {"N119–H120": 1.03, "N119–Si112": 1.94, "H122–O98": 1.93}, "stiff_vibrations_per_cm": [1385, 1645, 1669, 3287, 3351, 3540, 3771], "bonded_neighbours_Å": {"O98": "H102 0.96, Si74 1.63", "Si112": "O105 1.64, N119 1.94, Cl117 2.11, Cl118 2.13, Si114 2.38", "N119": "H121 1.02, H120 1.03, H122 1.03, Si112 1.94", "H120": "N119 1.03", "H122": "N119 1.03"}, "bader_charges_e": {"O98": -1.46, "Si112": 2.89, "N119": -1.31, "H120": 0.47, "H122": 0.47, "sum over the atoms from the gas": 0.05}, "loewdin_charges_e": {"O98": -0.77, "Si112": 1.16, "N119": -0.65, "H120": 0.35, "H122": 0.35, "mean of all atoms": 0.07}, "gap_eV": {"r²SCAN+rVV10": 5.09, "HSE06-D3(BJ)": 5.79}, "dipole_e_Å": -0.22}, {"state": "the path's start", "is": "a minimum", "energy_eV": -0.72, "lengths_Å": {"Si112–N119": 4.35, "H120–O98": 3.16, "H102–Cl118": 3.57, "N119–H120": 1.02, "O98–H102": 1.01, "Si112–Cl118": 2.04}}, {"state": "saddle 1", "is": "a saddle", "energy_eV": -0.26, "lengths_Å": {"Si112–N119": 2.78, "H120–O98": 2.46, "H102–Cl118": 2.47, "N119–H120": 1.02, "O98–H102": 0.96, "Si112–Cl118": 2.08}, "angles_deg": {"H120–N119–Si112": 128, "Cl118–Si112–N119": 77, "N119–H120–O98": 126, "H102–O98–H120": 59, "O98–H102–Cl118": 147, "Si112–Cl118–H102": 90}, "imaginary_wavenumber_per_cm": 181, "stiff_vibrations_per_cm": [1659, 1683, 3425, 3537, 3573, 3783], "bonded_neighbours_Å": {"O98": "H102 0.96, Si74 1.62", "H102": "O98 0.96", "Si112": "O105 1.61, Cl117 2.04, Cl118 2.08, Si114 2.34", "Cl118": "Si112 2.08", "N119": "H122 1.01, H120 1.02, H121 1.02", "H120": "N119 1.02"}, "loewdin_charges_e": {"O98": -0.76, "H102": 0.41, "Si112": 1.11, "Cl118": -0.23, "N119": -0.78, "H120": 0.31, "mean of all atoms": 0.07}, "gap_eV": {"r²SCAN+rVV10": 5.51, "HSE06-D3(BJ)": 6.4}, "dipole_e_Å": -0.11}, {"state": "intermediate 1", "is": "a minimum", "energy_eV": -0.82, "lengths_Å": {"Si112–N119": 1.95, "H120–O98": 1.96, "H102–Cl118": 2.84, "N119–H120": 1.03, "O98–H102": 0.96, "Si112–Cl118": 2.16}, "stiff_vibrations_per_cm": [1380, 1643, 1669, 3299, 3367, 3540, 3803], "bonded_neighbours_Å": {"O98": "H102 0.96, Si74 1.63", "H102": "O98 0.96", "Si112": "O105 1.65, N119 1.95, Cl117 2.11, Cl118 2.16, Si114 2.37", "Cl118": "Si112 2.16", "N119": "H122 1.02, H120 1.03, H121 1.03, Si112 1.95", "H120": "N119 1.03"}, "bader_charges_e": {"O98": -1.46, "H102": 0.63, "Si112": 2.81, "Cl118": -0.77, "N119": -1.31, "H120": 0.47}, "loewdin_charges_e": {"O98": -0.76, "H102": 0.43, "Si112": 1.14, "Cl118": -0.33, "N119": -0.65, "H120": 0.35, "mean of all atoms": 0.07}, "gap_eV": {"r²SCAN+rVV10": 4.78, "HSE06-D3(BJ)": 5.49}, "dipole_e_Å": -0.41}, {"state": "intermediate 2", "is": "a minimum", "energy_eV": -0.54, "lengths_Å": {"Si112–N119": 1.83, "H120–O98": 1.62, "H102–Cl118": 1.91, "N119–H120": 1.07, "O98–H102": 1.02, "Si112–Cl118": 5.48}}, {"state": "saddle 2", "is": "a saddle", "energy_eV": -0.32, "lengths_Å": {"Si112–N119": 1.75, "H120–O98": 1.04, "H102–Cl118": 1.49, "N119–H120": 1.58, "O98–H102": 1.27, "Si112–Cl118": 5.3}, "angles_deg": {"H120–N119–Si112": 113, "Cl118–Si112–N119": 50, "N119–H120–O98": 179, "H102–O98–H120": 111, "O98–H102–Cl118": 176, "Si112–Cl118–H102": 43}, "imaginary_wavenumber_per_cm": 96, "stiff_vibrations_per_cm": [1468, 1568, 2320, 3409, 3541], "bonded_neighbours_Å": {"O98": "H120 1.04, Si74 1.65", "H102": "Cl118 1.49", "Si112": "O105 1.60, N119 1.75, Cl117 2.05, Si114 2.35", "Cl118": "H102 1.49", "N119": "H122 1.02, H121 1.02, Si112 1.75", "H120": "O98 1.04"}, "bader_charges_e": {"O98": -1.46, "H102": 0.54, "Si112": 2.48, "Cl118": -0.61, "N119": -1.54, "H120": 0.64}, "loewdin_charges_e": {"O98": -0.7, "H102": 0.29, "Si112": 1.21, "Cl118": -0.38, "N119": -0.82, "H120": 0.38, "mean of all atoms": 0.07}, "gap_eV": {"r²SCAN+rVV10": 5.92, "HSE06-D3(BJ)": 6.79}, "dipole_e_Å": -0.09}, {"state": "the path's end", "is": "a minimum", "energy_eV": -0.33, "lengths_Å": {"Si112–N119": 1.74, "H120–O98": 1.02, "H102–Cl118": 1.39, "N119–H120": 1.68, "O98–H102": 1.45, "Si112–Cl118": 5.4}, "stiff_vibrations_per_cm": [1325, 1569, 1627, 2734, 3423, 3552], "bonded_neighbours_Å": {"O98": "H120 1.02, Si74 1.64", "H102": "Cl118 1.39", "Si112": "O105 1.60, N119 1.74, Cl117 2.05, Si114 2.35", "Cl118": "H102 1.39", "N119": "H122 1.01, H121 1.02, Si112 1.74", "H120": "O98 1.02"}, "loewdin_charges_e": {"O98": -0.73, "H102": 0.27, "Si112": 1.21, "Cl118": -0.29, "N119": -0.83, "H120": 0.39, "mean of all atoms": 0.07}, "gap_eV": {"r²SCAN+rVV10": 6.0, "HSE06-D3(BJ)": 6.79}, "dipole_e_Å": -0.06}, {"state": "the surface after the step", "is": "a minimum", "lengths_Å": {"Si112–N119": 1.72, "H120–O98": 0.99, "N119–H120": 1.86}, "stiff_vibrations_per_cm": [1571, 3305, 3438, 3576], "bonded_neighbours_Å": {"O98": "H120 0.99, Si74 1.61", "Si112": "O105 1.60, N119 1.72, Cl117 2.05, Si114 2.35", "N119": "H122 1.01, H121 1.02, Si112 1.72", "H120": "O98 0.99"}, "loewdin_charges_e": {"O98": -0.79, "Si112": 1.23, "N119": -0.85, "H120": 0.39, "mean of all atoms": 0.07}, "gap_eV": {"r²SCAN+rVV10": 5.96, "HSE06-D3(BJ)": 6.76}, "band_edges_from_the_vacuum_eV": {"r²SCAN+rVV10": {"highest_filled": -7.66, "lowest_empty": -1.71}, "HSE06-D3(BJ)": {"highest_filled": -8.23, "lowest_empty": -1.47}}, "dipole_e_Å": 0.12}, {"state": "the leaving gas", "is": "a molecule of HCl", "lengths_Å": {"H102–Cl118": 1.28}, "stiff_vibrations_per_cm": [2968], "bonded_neighbours_Å": {"H102": "Cl118 1.28", "Cl118": "H102 1.28"}, "bader_charges_e": {"H102": 0.29, "Cl118": -0.29}, "loewdin_charges_e": {"H102": 0.28, "Cl118": -0.19, "mean of all atoms": 0.05}, "homo_lumo_gap_eV": {"r²SCAN+rVV10": 7.77, "HSE06-D3(BJ)": 8.29}}]}, "structures": {"about": "Positions in Å of the reacting groups and the atoms that hold them, with the vacuum along +z. The slab is periodic in its plane, so two bonded atoms may be printed a cell apart. The minima and saddles are r²SCAN+rVV10's.", "the path's start": "Si74 1.20 10.62 12.38; O98 1.39 11.25 13.85; H102 1.66 10.54 14.52; O105 4.93 11.70 14.25; Si112 5.50 11.91 15.74; Si114 6.05 14.13 16.19; Cl117 7.11 10.69 16.03; Cl118 4.03 11.39 17.06; N119 2.17 9.13 15.33; H120 1.59 8.34 15.08; H121 3.12 8.92 15.01; H122 2.20 9.17 16.34", "saddle 1": "Si74 1.16 10.59 12.37; O98 1.09 11.19 13.87; H102 1.88 11.43 14.37; O105 4.89 11.64 14.23; Si112 4.73 11.98 15.80; Si114 5.79 14.02 16.24; Cl117 5.69 10.67 17.04; Cl118 2.81 12.54 16.37; N119 3.28 9.62 15.53; H120 2.36 9.49 15.11; H121 3.92 9.00 15.04; H122 3.20 9.28 16.49", "saddle 2": "Si74 1.20 10.57 12.38; O98 1.33 11.12 13.93; H102 0.45 11.75 14.60; O105 4.98 11.54 14.14; Si112 4.60 11.12 15.64; Si114 4.23 13.05 16.92; Cl117 6.16 10.06 16.43; Cl118 -0.52 12.48 15.47; N119 3.17 10.12 15.51; H120 2.07 10.73 14.56; H121 3.41 9.23 15.07; H122 2.71 9.92 16.40", "the path's end": "Si74 1.19 10.57 12.39; O98 1.29 11.14 13.93; H102 0.27 11.80 14.72; O105 4.98 11.53 14.14; Si112 4.61 11.13 15.64; Si114 4.23 13.08 16.89; Cl117 6.20 10.11 16.43; Cl118 -0.63 12.43 15.57; N119 3.19 10.13 15.55; H120 2.02 10.77 14.54; H121 3.41 9.24 15.10; H122 2.73 9.93 16.43"}, "notes_on_the_results": {"doubts": ["Si112–Cl118 parted between intermediate 1 and intermediate 2, where no saddle was located, so the saddles given are those of other parts of the step."]}, "run_times": ["search for the lowest product with the learned potential PET-MAD and D3(BJ), 2 runs (120 to 122 atoms): 566 to 592 s each on 16 vCPUs (AMD EPYC).", "first guesses at the step's saddles with the learned potential PET-MAD and D3(BJ), 2 runs (120 to 122 atoms): 275 to 464 s each on 16 vCPUs (AMD EPYC, Intel Xeon).", "relaxations with a learned potential, and not DFT, 3 runs (118 to 122 atoms): 21 to 42 s each on one shared H100.", "checks of the proposed structures with the learned potential PET-MAD and D3(BJ), 3 runs (120 to 122 atoms): 28 to 285 s each on 8 vCPUs (AMD EPYC).", "r²SCAN+rVV10 relaxation in our DFT code, with the learned potential PET-MAD choosing the steps, 17 runs (112 to 122 atoms): 29 to 183 s each on 16 vCPUs (AMD EPYC, AMD EPYC 9755, Intel Xeon).", "r²SCAN+rVV10 single point in our DFT code, with a search for lower electronic states, 23 runs (112 to 122 atoms): 43 to 198 s each on 16 vCPUs (AMD EPYC, Intel Xeon).", "r²SCAN+rVV10 relaxation of a molecule in our DFT code, with the learned potential PET-MAD choosing the steps, 3 runs (2 to 8 atoms): 14 to 49 s each on 8 vCPUs (AMD EPYC, Intel Xeon).", "r²SCAN+rVV10 single point of a molecule in our DFT code, with a search for lower electronic states, 3 runs (2 to 8 atoms): 18 to 41 s each on 8 vCPUs (AMD EPYC, Intel Xeon).", "search for the step's paths with the learned potential PET-MAD and D3(BJ) (122 atoms): 6,997 s on 16 vCPUs (AMD EPYC).", "searches for saddles and their ends with a learned potential, and not DFT, 3 runs (122 atoms): 33 to 121 s each on one shared H100.", "turning groups about their bonds, with no energies: 3 s on 4 vCPUs (AMD EPYC).", "r²SCAN+rVV10 search for saddles and their ends in our DFT code, with the learned potential PET-MAD choosing the steps (122 atoms): 5,870 s on 16 vCPUs (Intel Xeon 6975P-C).", "rev-vdW-DF2 single point of a molecule in our DFT code, with a search for lower electronic states, 2 runs (2 to 4 atoms): 10 to 28 s each on 8 vCPUs (AMD EPYC, Intel Xeon).", "RPBE single point of a molecule in our DFT code, with a search for lower electronic states, 2 runs (2 to 4 atoms): 6 to 21 s each on 8 vCPUs (AMD EPYC, Intel Xeon).", "HSE06-D3(BJ) single point of a molecule in our DFT code, with a search for lower electronic states, 2 runs (2 to 4 atoms): 11 to 21 s each on 8 vCPUs (AMD EPYC, Intel Xeon).", "ωB97M-V single point of a molecule in our DFT code, with a search for lower electronic states, 2 runs (2 to 4 atoms): 31 to 78 s each on 8 vCPUs (AMD EPYC, Intel Xeon).", "rev-vdW-DF2 single point in our DFT code, with a search for lower electronic states, 2 runs (118 to 122 atoms): 44 to 59 s each on 16 vCPUs (AMD EPYC, Intel Xeon).", "RPBE single point in our DFT code, with a search for lower electronic states, 2 runs (118 to 122 atoms): 24 to 28 s each on 16 vCPUs (AMD EPYC).", "HSE06-D3(BJ) single point in our DFT code, with a search for lower electronic states (118 atoms): 12 s on one H200.", "ωB97M-V single point in our DFT code, with a search for lower electronic states (118 atoms): 32 s on one H200.", "rev-vdW-DF2 single points on 5 structures in our DFT code, with a search for lower electronic states (122 atoms): 247 s on 16 vCPUs (AMD EPYC).", "RPBE single points on 5 structures in our DFT code, with a search for lower electronic states (122 atoms): 167 s on 16 vCPUs (Intel Xeon).", "HSE06-D3(BJ) single points on 5 structures in our DFT code, with a search for lower electronic states (122 atoms): 941 s on 16 vCPUs (AMD EPYC).", "ωB97M-V single points on 5 structures in our DFT code, with a search for lower electronic states (122 atoms): 5,068 s on 16 vCPUs (Intel Xeon).", "r²SCAN+rVV10 force constants by finite differences in our DFT code, 7 runs (118 to 122 atoms): 588 to 1,569 s each on 16 vCPUs (AMD EPYC, Intel Xeon).", "r²SCAN+rVV10 force constants by finite differences in our DFT code, 2 runs (2 to 4 atoms): 44 to 60 s each on 8 vCPUs (AMD EPYC, Intel Xeon).", "HSE06-D3(BJ) single point in our DFT code, with a search for lower electronic states (122 atoms): 302 s on 16 vCPUs (Intel Xeon).", "ωB97M-V single point in our DFT code, with a search for lower electronic states (122 atoms): 2,267 s on 16 vCPUs (Intel Xeon).", "single points of a molecule or a capped cluster in HSE06-D3(BJ), ωB97M-V, r²SCAN+rVV10, in a triple-zeta basis, in our DFT code, 9 runs (2 to 19 atoms): 3 to 88 s each on 8 vCPUs (AMD EPYC, Intel Xeon).", "CCSD(T) of a molecule or a capped cluster in a triple-zeta basis, with MP2 in a quadruple-zeta one, in our DFT code, 7 runs (15 to 19 atoms): 62 to 218 s each on 16 vCPUs (AMD EPYC, Intel Xeon).", "CCSD(T) of a molecule or a capped cluster in a triple-zeta basis, with MP2 in a quadruple-zeta one, in our DFT code, 2 runs (2 to 4 atoms): 3 to 6 s each on 8 vCPUs (AMD EPYC)."]}